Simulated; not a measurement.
{"formula": "Cu3N", "space_group": "Pm-3m", "property": "electric field gradients and quadrupole couplings", "method": {"name": "r²SCAN", "program": "dft", "known_error": "In our tests on 74 crystals, 83 quadrupole couplings of various elements lay typically 10% from the measured ones, and within 25% four times in five, though small ones can be far off."}, "notes": ["The gradients are for atoms at rest. Vzz is the tensor's principal value of largest size. A coupling is the size of eQVzz/h, for the isotope's tabulated quadrupole moment Q (Stone, IAEA, INDC(NDS)-0833, 2021)."], "caution": "The crystal's structure or ground state is in some doubt; see the notes after the results.", "structure": {"cell": {"a": 3.787}, "sites": [["Cu", "3c", 0, 0.5, 0.5], ["N", "1b", 0.5, 0.5, 0.5]], "relaxed_in": "r²SCAN", "starting_structure": "a measured one from the Crystallography Open Database"}, "values": {"sites": {"Cu": {"Vzz_1e21_V_per_m2": -7.04, "asymmetry": 0.0, "Vzz_axis": "along ⟨100⟩ (towards a neighbouring N)", "isotope": "63Cu", "quadrupole_coupling_size_MHz": 37.5, "highest_NQR_line_MHz": 18.7}, "N": {"Vzz_1e21_V_per_m2": 0.0}}}, "ground_state": {"method": "r²SCAN", "program": "dft", "energy_above_hull_meV_per_atom": 242, "magnetic_order": "none"}, "notes_on_the_results": {"notes": ["By Löwdin's projections, Cu's d orbitals hold 9.70 electrons, and dxy + dx²−y² − (dxz + dyz)/2 − dz² is +0.24, with z along the axis of Vzz. These counts move charge from anions to cations, so they compare only between sites with like neighbours, and to about 0.03 electron. A positive imbalance makes Vzz more positive, but uneven p orbitals, which aren't counted, often outweigh it.", "The remaining notes are on the crystal's structure and ground state.", "Learned potentials relaxed some other structures of this formula and put them higher, and DFT didn't calculate them, so one may still be lower.", "In r²SCAN, a gap as narrow as this crystal's is often half the real one, or less."]}, "run_times": {"this_property": ["r²SCAN single point with electric field gradients (4 atoms, 686 k-points): 3 s on 4 vCPUs (AMD EPYC).", "r²SCAN single point (4 atoms, 686 k-points): 2 s on 4 vCPUs (AMD EPYC).", "Together these used 20 vCPU-seconds."]}}